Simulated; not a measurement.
{"material": "amorphous SiO₂/largely crystalline HfO₂ with an oxide layer of 75% Mo and 25% Dy", "family": "dipole layers between amorphous silica and largely crystalline hafnia", "design": {"dopant": "Mo", "codopant": "Dy", "share": 25}, "added_cations_1e14_per_cm2": {"Dy": 1.81, "Mo": 5.44}, "method": "Learned potentials made this structure. NEP89 quenched the two films, and PET-MAD relaxed them, and then, with every mass set to 25 u, melted the middle of the stack at 5000 K, held it at 3200 K for 4.5 ps, cooled it to 1400 K in 9 ps and then to 100 K, and relaxed it. r²SCAN in our DFT code at 500 eV (PAW, Γ point, dipole correction) then relaxed it for up to 12 steps, towards 0.12 eV/Å. Atoms tagged 0 stayed where the potentials put them, and those tagged 2 moved as one body. The undoped stacks' and crystalline oxides' values were calculated beforehand in our DFT code, with the same PAW files. A threshold shift is the vacuum step of a blank, which is the same stack with a layer of HfO₂, less this stack's. The learned potential is poor for open 4f shells, so it melted Y in place of Dy, and only the DFT relaxation tells the two apart. There Dy is trivalent, with its 4f electrons held in the core, so their levels are left out of the gap.", "check_against_measurements": "This method missed its check: for six elements, differences between mean shifts were 0.32 V off, where 0.25 was allowed and predicting no change gives 0.44. That supports a large change's direction, and not its size. The other quantities are unchecked. Measured with Dy alone, in other stacks: about −0.25 V from a 1 nm cap, of which an unknown share reached the interface (Van Elshocht et al., Journal of Vacuum Science and Technology B 27, 209, 2009). No measured shift was compared for Mo.", "limits": "There is no silicon channel, gate metal or fixed charge, and the layer was put at the interface by hand. The potentials have no explicit long-range electrostatics. PET-MAD's energies favour large dipoles more than r²SCAN's do, so it probably exaggerates differences between layers. The slab's free faces can set its gap. The melt's height is fixed by an assumed volume for each oxide, which the added thickness mostly repeats.", "note": "This is one small glass. Its step scatters from glass to glass by 0.6 to 1.2 V, depending on the layer, so only the mean of many is a prediction. A state's shares are as our DFT code divides it among the atoms, and another division would give other shares.", "caution": "Some of these results are doubtful; see the notes after them.", "zero_of_the_shifts": "The blank only adds HfO₂ to HfO₂, which should shift nothing, yet its vacuum step lies 0.26 ± 0.05 V from that of the stack with no layer, for an unknown cause. So the zero of these shifts is unsure by about that much, and those from the blank were mostly more negative than the measured ones. This layer's mean shift is negative from the blank and positive from the stack with no layer, so the calculation doesn't show which way it moves a threshold.", "threshold_shift_of_all_cells_V": {"mean": -0.153, "standard_error": 0.077, "cells": 123, "mean_from_the_stack_with_no_layer": 0.105}, "r2SCAN": {"vacuum_step_hafnia_less_silica_eV": -1.46, "slab_gap_eV": 1.259, "highest_filled_state_shares": {"Si": 0.0, "O": 0.95, "Hf": 0.04, "Mo": 0.0, "Dy": 0.0}, "lowest_empty_state_shares": {"Si": 0.02, "O": 0.37, "Hf": 0.0, "Mo": 0.61, "Dy": 0.0}, "threshold_shift_V": -0.682, "largest_force_left_eV_per_angstrom": 0.086, "dopants": {"Dy": {"effective_coordination_number": 5.39, "oxygen_bond_angstrom": 2.26, "share_of_its_oxygens_on_Si": 0.46, "share_of_its_oxygens_on_Hf": 0.46}, "Mo": {"effective_coordination_number": 4.0, "oxygen_bond_angstrom": 1.791, "share_of_its_oxygens_on_Si": 0.26, "share_of_its_oxygens_on_Hf": 0.3}}, "Si_O_Si_bridges": 41, "oxygens_on_one_Si": 14, "O_O_bonds": 0}, "structure_from_the_learned_potentials": {"cell_angstrom": [10.5, 10.5, 31.0], "elements": "Si Si O O O Si O Si Si O O Si O O Si O O O O O O Si O O Si Si Si Si O O O Si O O O O Si O Si O O O O O Si O O O Si O O Si O Si O O Si O O O Si O Si O O O O O Si O Si O Hf O Hf O O O O O O O O O Hf Hf Hf Hf O O O O O O O Hf Hf Hf O O O O O Hf Hf O O O O Hf O Hf O O O Hf O Hf Hf O Hf O O Hf O O O O Hf Hf Hf O Hf O O O O O Hf O Hf O O O O O Mo O O Dy O O O Mo O O O Mo O O Mo O Mo Dy O O O O O O O Mo O", "tags": "11010011101110000100101101000010011000100000001101111100010111110011101111111111112121212122211211222122222122221212212212121221212111212111122211111111111111111111111111111", "positions_angstrom": [[0.724, 8.615, 11.346], [5.744, 7.536, 9.843], [6.332, 1.3, 5.464], [5.843, 1.764, 13.834], [5.314, 8.679, 8.672], [4.929, 1.329, 6.318], [4.708, 10.239, 15.023], [8.414, 4.557, 10.703], [3.961, 1.393, 18.633], [9.841, 3.925, 7.192], [7.392, 5.464, 11.487], [9.038, 1.721, 11.844], [1.156, 4.06, 11.645], [1.359, 10.039, 5.711], [8.41, 9.022, 7.659], [3.289, 8.158, 5.892], [5.456, 6.79, 6.688], [9.792, 5.464, 10.541], [3.045, 9.826, 7.904], [9.927, 9.384, 7.23], [6.435, 8.145, 11.145], [8.284, 3.799, 7.653], [2.419, 1.709, 10.804], [4.004, 10.316, 19.114], [10.483, 0.13, 6.356], [7.723, 0.39, 17.922], [7.74, 1.018, 6.239], [6.879, 6.454, 7.382], [4.402, 2.863, 6.398], [0.426, 1.409, 7.226], [0.14, 1.707, 11.724], [3.821, 6.833, 6.671], [3.861, 0.31, 5.628], [3.294, 2.127, 14.592], [1.056, 7.044, 11.603], [8.003, 7.577, 7.054], [0.567, 2.962, 7.618], [3.082, 6.84, 8.149], [1.09, 2.644, 10.788], [7.867, 2.301, 7.225], [8.279, 9.181, 9.251], [9.19, 0.723, 5.485], [6.716, 6.516, 9.002], [3.444, 5.372, 6.044], [4.472, 10.071, 8.677], [1.948, 3.514, 7.043], [8.444, 1.194, 13.243], [4.063, 10.344, 10.209], [2.856, 9.693, 6.274], [8.887, 3.813, 17.588], [8.557, 3.214, 11.608], [3.434, 5.808, 9.297], [9.534, 8.746, 11.824], [7.347, 1.504, 14.361], [8.104, 3.951, 9.245], [0.556, 2.949, 9.236], [3.469, 4.04, 6.994], [9.224, 0.524, 17.391], [7.447, 10.14, 7.021], [6.968, 1.777, 17.508], [4.36, 1.119, 14.033], [3.901, 0.468, 12.657], [0.846, 5.525, 10.958], [1.946, 9.582, 11.794], [3.98, 4.497, 8.499], [5.157, 0.792, 7.852], [1.973, 5.472, 9.836], [8.61, 0.608, 10.745], [3.007, 0.279, 11.344], [7.414, 4.981, 6.957], [9.229, 9.664, 10.418], [0.278, 9.358, 9.938], [7.674, 6.693, 21.43], [9.322, 5.447, 21.744], [7.568, 1.402, 21.396], [1.448, 6.88, 14.9], [0.605, 7.959, 20.012], [2.324, 5.406, 21.542], [7.76, 8.015, 19.826], [5.439, 6.223, 13.641], [5.793, 2.772, 21.871], [7.711, 2.943, 20.023], [2.368, 9.637, 25.527], [5.905, 7.901, 21.837], [2.366, 2.953, 24.001], [2.489, 3.041, 16.244], [5.865, 8.202, 24.007], [9.479, 9.277, 20.263], [4.116, 6.798, 23.521], [6.179, 4.248, 18.03], [9.367, 9.633, 25.532], [7.616, 9.32, 23.714], [2.365, 1.577, 25.474], [9.357, 8.018, 21.884], [6.943, 8.364, 14.472], [4.118, 0.288, 25.099], [2.312, 9.137, 20.017], [9.427, 4.032, 20.292], [2.366, 6.827, 25.477], [0.616, 9.32, 23.711], [0.619, 6.799, 23.52], [9.291, 0.259, 21.616], [0.616, 4.07, 23.709], [5.866, 2.954, 24.002], [7.617, 0.286, 25.1], [2.364, 4.385, 25.528], [7.615, 6.8, 23.521], [4.068, 4.762, 19.989], [4.115, 1.549, 23.517], [7.617, 5.537, 25.1], [0.619, 1.548, 23.516], [9.366, 2.953, 24.001], [0.407, 2.735, 19.923], [5.868, 4.382, 25.53], [2.806, 1.963, 19.623], [4.116, 5.537, 25.102], [7.618, 1.549, 23.517], [4.084, 6.462, 21.361], [0.617, 5.536, 25.099], [9.367, 6.824, 25.474], [0.69, 1.358, 21.357], [4.117, 4.071, 23.713], [2.378, 7.911, 21.847], [9.366, 8.203, 24.005], [2.512, 0.062, 21.489], [4.12, 9.323, 23.71], [9.366, 1.573, 25.47], [9.379, 2.729, 21.919], [2.368, 8.203, 24.004], [4.064, 1.392, 21.411], [0.617, 0.288, 25.097], [6.094, 5.464, 21.283], [2.14, 3.992, 19.856], [0.577, 10.476, 19.824], [5.866, 9.631, 25.535], [7.376, 7.166, 17.125], [9.367, 4.383, 25.528], [2.372, 2.69, 21.885], [5.86, 3.886, 20.051], [5.83, 0.223, 21.461], [0.67, 6.542, 21.437], [5.868, 1.571, 25.469], [7.617, 4.071, 23.711], [5.864, 6.822, 25.476], [5.032, 7.618, 16.063], [4.462, 6.568, 10.28], [5.224, 5.896, 15.308], [3.942, 1.855, 17.131], [6.738, 5.009, 15.718], [5.794, 9.149, 19.948], [9.487, 8.648, 18.137], [3.978, 7.808, 19.867], [2.281, 4.061, 17.893], [6.072, 9.244, 15.682], [8.306, 5.695, 19.384], [0.896, 4.174, 15.287], [9.951, 6.234, 16.954], [0.509, 10.326, 17.06], [6.622, 9.68, 17.507], [1.76, 9.347, 17.87], [7.37, 3.484, 16.923], [7.245, 0.206, 15.334], [0.187, 5.818, 15.232], [7.644, 7.186, 12.581], [3.88, 4.817, 15.583], [0.511, 5.259, 19.798], [1.253, 1.416, 16.683], [5.187, 1.998, 19.55], [9.431, 6.086, 14.024], [0.298, 9.566, 15.576], [7.831, 2.782, 15.221], [8.73, 7.004, 18.108], [7.764, 0.158, 19.545]]}, "structure_after_r2SCAN": {"cell_angstrom": [10.5, 10.5, 31.0], "elements": "Si Si O O O Si O Si Si O O Si O O Si O O O O O O Si O O Si Si Si Si O O O Si O O O O Si O Si O O O O O Si O O O Si O O Si O Si O O Si O O O Si O Si O O O O O Si O Si O Hf O Hf O O O O O O O O O Hf Hf Hf Hf O O O O O O O Hf Hf Hf O O O O O Hf Hf O O O O Hf O Hf O O O Hf O Hf Hf O Hf O O Hf O O O O Hf Hf Hf O Hf O O O O O Hf O Hf O O O O O Mo O O Dy O O O Mo O O O Mo O O Mo O Mo Dy O O O O O O O Mo O", "tags": "11010011101110000100101101000010011000100000001101111100010111110011101111111111112121212122211211222122222122221212212212121221212111212111122211111111111111111111111111111", "positions_angstrom": [[0.713, 8.643, 11.346], [5.758, 7.551, 9.838], [6.332, 1.3, 5.464], [5.854, 1.903, 13.654], [5.314, 8.679, 8.672], [4.929, 1.329, 6.318], [4.763, 10.545, 15.076], [8.441, 4.608, 10.678], [4.039, 2.014, 18.665], [9.841, 3.925, 7.192], [7.482, 5.548, 11.518], [9.053, 1.775, 11.858], [1.135, 4.074, 11.645], [1.359, 10.039, 5.711], [8.41, 9.022, 7.659], [3.289, 8.158, 5.892], [5.456, 6.79, 6.688], [9.83, 5.472, 10.454], [3.045, 9.826, 7.904], [9.927, 9.384, 7.23], [6.452, 8.189, 11.123], [8.284, 3.799, 7.653], [2.425, 1.735, 10.781], [4.075, 10.961, 19.202], [10.483, 0.13, 6.356], [7.75, 0.915, 17.929], [7.74, 1.018, 6.239], [6.879, 6.454, 7.382], [4.402, 2.863, 6.398], [0.426, 1.409, 7.226], [0.148, 1.71, 11.708], [3.821, 6.833, 6.671], [3.861, 0.31, 5.628], [3.373, 2.426, 14.585], [1.036, 7.068, 11.585], [8.003, 7.577, 7.054], [0.567, 2.962, 7.618], [3.082, 6.84, 8.149], [1.092, 2.66, 10.778], [7.867, 2.301, 7.225], [8.279, 9.181, 9.251], [9.19, 0.723, 5.485], [6.716, 6.516, 9.002], [3.444, 5.372, 6.044], [4.472, 10.071, 8.677], [1.948, 3.514, 7.043], [8.499, 1.405, 13.325], [4.074, 10.355, 10.225], [2.856, 9.693, 6.274], [8.904, 4.315, 17.386], [8.599, 3.268, 11.583], [3.461, 5.816, 9.298], [9.527, 8.77, 11.835], [7.322, 1.827, 14.324], [8.104, 3.951, 9.245], [0.556, 2.949, 9.236], [3.469, 4.04, 6.994], [9.243, 1.024, 17.37], [7.447, 10.14, 7.021], [6.989, 2.293, 17.507], [4.357, 1.344, 13.997], [3.804, 0.578, 12.714], [0.856, 5.54, 10.944], [1.951, 9.599, 11.786], [3.98, 4.497, 8.499], [5.157, 0.792, 7.852], [2.022, 5.476, 9.874], [8.571, 0.608, 10.835], [3.004, 0.312, 11.345], [7.414, 4.981, 6.957], [9.206, 9.686, 10.432], [0.258, 9.401, 9.951], [7.74, 7.352, 21.462], [9.385, 6.117, 21.725], [7.634, 2.06, 21.413], [1.454, 7.299, 14.844], [0.687, 8.611, 20.066], [2.407, 6.061, 21.522], [7.861, 8.604, 19.801], [5.429, 6.679, 13.579], [5.865, 3.452, 21.863], [7.793, 3.58, 20.016], [2.441, 10.319, 25.54], [5.994, 8.566, 21.847], [2.438, 3.635, 24.014], [2.567, 3.481, 16.198], [5.938, 8.884, 24.02], [9.555, 9.922, 20.277], [4.189, 7.481, 23.534], [6.208, 4.782, 17.956], [9.44, 10.315, 25.545], [7.688, 10.003, 23.727], [2.438, 2.259, 25.487], [9.405, 8.693, 21.9], [6.976, 8.783, 14.48], [4.191, 0.97, 25.112], [2.397, 9.78, 20.065], [9.498, 4.672, 20.303], [2.439, 7.51, 25.49], [0.689, 10.002, 23.724], [0.692, 7.482, 23.533], [9.359, 0.926, 21.614], [0.689, 4.753, 23.722], [5.939, 3.636, 24.014], [7.69, 0.968, 25.113], [2.436, 5.068, 25.541], [7.687, 7.483, 23.534], [4.145, 5.41, 19.952], [4.188, 2.232, 23.53], [7.689, 6.219, 25.113], [0.691, 2.231, 23.529], [9.439, 3.635, 24.014], [0.484, 3.384, 19.93], [5.94, 5.064, 25.543], [2.876, 2.611, 19.627], [4.188, 6.219, 25.115], [7.69, 2.231, 23.53], [4.162, 7.1, 21.375], [0.69, 6.218, 25.112], [9.439, 7.506, 25.487], [0.776, 2.02, 21.37], [4.189, 4.753, 23.726], [2.466, 8.568, 21.864], [9.439, 8.885, 24.018], [2.576, 0.731, 21.522], [4.192, 10.005, 23.723], [9.439, 2.255, 25.483], [9.457, 3.403, 21.928], [2.44, 8.886, 24.017], [4.134, 2.056, 21.436], [0.69, 0.97, 25.11], [6.17, 6.126, 21.256], [2.217, 4.642, 19.785], [0.655, 11.121, 19.839], [5.938, 10.313, 25.548], [7.494, 7.822, 17.034], [9.44, 5.066, 25.541], [2.447, 3.355, 21.888], [5.94, 4.541, 20.022], [5.907, 0.888, 21.48], [0.75, 7.18, 21.457], [5.94, 2.253, 25.482], [7.69, 4.753, 23.724], [5.936, 7.504, 25.489], [5.032, 8.016, 16.087], [4.484, 6.582, 10.28], [5.218, 6.346, 15.25], [4.028, 2.392, 17.139], [6.77, 5.558, 15.651], [5.875, 9.788, 19.978], [9.626, 9.2, 18.156], [4.06, 8.44, 19.891], [2.347, 4.579, 17.814], [6.152, 9.604, 15.75], [8.33, 6.257, 19.295], [0.942, 4.606, 15.272], [10.013, 6.76, 16.956], [0.556, 10.835, 17.094], [6.65, 10.188, 17.586], [1.846, 9.922, 17.915], [7.35, 3.968, 16.836], [7.247, 0.617, 15.412], [0.22, 6.236, 15.257], [7.606, 7.288, 12.63], [3.918, 5.21, 15.499], [0.579, 5.91, 19.786], [1.295, 1.927, 16.704], [5.261, 2.653, 19.56], [9.436, 6.423, 14.071], [0.388, 10.058, 15.617], [7.624, 3.212, 15.103], [8.804, 7.589, 18.089], [7.823, 0.761, 19.561]]}, "notes_on_the_results": {"known_limit": "Where our DFT code holds a lanthanide's 4f shell in the core, it uses pslibrary's PAW files with an added f projector. That projector was set by agreement with VASP, so a repeat in VASP isn't wholly independent. "}, "run_times": ["melt and quench of 2 cells with the learned potential PET-MAD, 64 runs (173 atoms): 3,286 to 8,444 s each on 4 vCPUs (AMD EPYC, Intel Xeon).", "r²SCAN relaxation in our DFT code, 126 runs (173 atoms): 131 to 970 s each on 16 vCPUs (AMD EPYC, Intel Xeon).", "HSE06 single point in our DFT code, 4 runs (173 atoms): 811 to 1,374 s each on 16 vCPUs (AMD EPYC, Intel Xeon)."]}